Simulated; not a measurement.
{"material": "amorphous Y₀.₆Ge₀.₄O₁.₇ on 4H-SiC", "family": "amorphous insulators on GaN and silicon carbide", "design": {"channel": "4H-SiC", "host": "Y", "guest": "Ge", "share": 0.4, "nitrogen": 0}, "what": "one periodic stack of amorphous Y₀.₆Ge₀.₄O₁.₇ and 4H-SiC(0001), with two interfaces", "formula": "Y22C120Ge15H24O75Si120", "method": "Quenched from the melt with the learned potential PET-MAD, and partly relaxed in r²SCAN with the channel's inner planes held. The barriers use this stack's line-up, HSE06 edges for the channel, and dielectric-dependent PBE0 edges for the vibrating glass. The channel is two mirrored halves, whose backs are capped with hydrogen and face each other across a gap.", "check_against_measurements": {"summary": "Barriers for holes were compared with 18 photoemission values from three groups, mostly of simple oxides on GaN. A change of insulator within one group's values was 0.63 eV off, against 1.03 eV for predicting no change, but among the metal oxides alone it was hardly better than predicting no change. Barriers for electrons failed the same check (1.6 eV off, no better than no change), and oxynitrides, the interface's own dipole and the other properties are unchecked.", "properties": {"barrier for holes": {"bar": "missed, with an error in a change of 0.63 eV, where 0.5 was allowed and predicting no change gives 1.03", "least_change_taken_as_resolved": "0.65 eV"}}, "failed": {"barrier for electrons": "an error in a change of 1.63 eV, against a bar of 0.50 and 1.60 for predicting no change"}}, "known_limit": "Against 12 measured cases on GaN and SiC, ten of this method's conduction edges were within about 0.8 eV, as often high as low. MgO's was about 3 eV too low, and that of an oxide of Al and Ti 1.5 eV too high. So a change in the barrier for electrons between insulators was no better than predicting none.", "caveats": ["By our own rule, a cell is partly crystallised if its cations' strongest Bragg peak is over half a perfect crystal's. Glassy ones have 0.15 to 0.4 of it, and some lie between.", "The hybrid's gaps of these glasses can miss those of real films by about 2 eV either way. Silica's is 9.9 eV against a measured 8.9 (Afanas'ev and Stesmans, 2000), and MgO's barriers on GaN are 2.3 eV for holes and 0.1 for electrons, against a measured 1.2 and 2.8 (Supardan and colleagues, 2019)."], "quench_ps": 13.8, "partly_crystallised": false, "strongest_bragg_peak_of_the_cations": 0.377, "barriers_ev": {"electrons": null, "holes": null}, "r2scan_gap_at_one_k_point_ev": 0.014, "largest_force_left_ev_angstrom": 0.142, "structure_from_learned_potential": {"lattice_angstrom": [[9.228, 5.328, 0.0], [-9.228, 5.328, 0.0], [0.0, 0.0, 44.539]], "sites_fractional": [["Si", 0.0, 0.5068, 0.6176], ["Si", 0.167, 0.8351, 0.6152], ["Si", 0.0009, 0.0024, 0.616], ["Si", 0.164, 0.3337, 0.6156], ["Si", 0.3334, 0.6709, 0.6148], ["Si", 0.3268, 0.1653, 0.6168], ["Si", 0.5003, 0.501, 0.6152], ["Si", 0.6669, 0.8334, 0.6157], ["Si", 0.5013, 0.0018, 0.6156], ["Si", 0.664, 0.3334, 0.6165], ["Si", 0.8348, 0.6655, 0.617], ["Si", 0.8317, 0.17, 0.6164], ["C", 0.1658, 0.6689, 0.6011], ["C", 0.3333, 0.0015, 0.6016], ["C", 0.1644, 0.168, 0.6008], ["C", 0.3327, 0.5016, 0.6015], ["C", 0.5017, 0.8354, 0.601], ["C", 0.4965, 0.3318, 0.602], ["C", 0.6688, 0.6674, 0.6017], ["C", 0.8335, 0.0022, 0.6022], ["C", 0.6661, 0.1686, 0.6013], ["C", 0.832, 0.4997, 0.6017], ["C", 0.9993, 0.8342, 0.6018], ["C", 0.9989, 0.3379, 0.6023], ["Si", 0.1661, 0.6668, 0.559], ["Si", 0.3333, 0.0004, 0.5592], ["Si", 0.1663, 0.1669, 0.5589], ["Si", 0.3331, 0.5, 0.5591], ["Si", 0.5005, 0.8338, 0.5589], ["Si", 0.4991, 0.3326, 0.5594], ["Si", 0.6674, 0.6668, 0.5592], ["Si", 0.8335, 0.0005, 0.5594], ["Si", 0.6667, 0.1672, 0.5592], ["Si", 0.8331, 0.4997, 0.5594], ["Si", 0.9996, 0.8333, 0.5593], ["Si", 0.9995, 0.3345, 0.5596], ["C", 0.1667, 0.5, 0.5447], ["C", 0.3333, 0.8333, 0.5447], ["C", 0.1667, 1.0, 0.5447], ["C", 0.3333, 0.3333, 0.5447], ["C", 0.5, 0.6667, 0.5447], ["C", 0.5, 0.1667, 0.5447], ["C", 0.6667, 0.5, 0.5447], ["C", 0.8333, 0.8333, 0.5447], ["C", 0.6667, 1.0, 0.5447], ["C", 0.8333, 0.3333, 0.5447], ["C", 0.0, 0.6667, 0.5447], ["C", 0.0, 0.1667, 0.5447], ["Si", 0.1667, 0.5, 0.5022], ["Si", 0.3333, 0.8333, 0.5022], ["Si", 0.1667, 1.0, 0.5022], ["Si", 0.3333, 0.3333, 0.5022], ["Si", 0.5, 0.6667, 0.5022], ["Si", 0.5, 0.1667, 0.5022], ["Si", 0.6667, 0.5, 0.5022], ["Si", 0.8333, 0.8333, 0.5022], ["Si", 0.6667, 1.0, 0.5022], ["Si", 0.8333, 0.3333, 0.5022], ["Si", 0.0, 0.6667, 0.5022], ["Si", 0.0, 0.1667, 0.5022], ["C", 0.1667, 0.6667, 0.4881], ["C", 0.3333, 0.0, 0.4881], ["C", 0.1667, 0.1667, 0.4881], ["C", 0.3333, 0.5, 0.4881], ["C", 0.5, 0.8333, 0.4881], ["C", 0.5, 0.3333, 0.4881], ["C", 0.6667, 0.6667, 0.4881], ["C", 0.8333, 0.0, 0.4881], ["C", 0.6667, 0.1667, 0.4881], ["C", 0.8333, 0.5, 0.4881], ["C", 0.0, 0.8333, 0.4881], ["C", 0.0, 0.3333, 0.4881], ["Si", 0.1667, 0.6667, 0.4457], ["Si", 0.3333, 0.0, 0.4457], ["Si", 0.1667, 0.1667, 0.4457], ["Si", 0.3333, 0.5, 0.4457], ["Si", 0.5, 0.8333, 0.4457], ["Si", 0.5, 0.3333, 0.4457], ["Si", 0.6667, 0.6667, 0.4457], ["Si", 0.8333, 0.0, 0.4457], ["Si", 0.6667, 0.1667, 0.4457], ["Si", 0.8333, 0.5, 0.4457], ["Si", 0.0, 0.8333, 0.4457], ["Si", 0.0, 0.3333, 0.4457], ["C", 1.0, 0.5, 0.4317], ["C", 0.1667, 0.8333, 0.4317], ["C", 0.0, 0.0, 0.4317], ["C", 0.1667, 0.3333, 0.4317], ["C", 0.3333, 0.6667, 0.4317], ["C", 0.3333, 0.1667, 0.4317], ["C", 0.5, 0.5, 0.4317], ["C", 0.6667, 0.8333, 0.4317], ["C", 0.5, 1.0, 0.4317], ["C", 0.6667, 0.3333, 0.4317], ["C", 0.8333, 0.6667, 0.4317], ["C", 0.8333, 0.1667, 0.4317], ["Si", 1.0, 0.5, 0.3892], ["Si", 0.1667, 0.8333, 0.3892], ["Si", 0.0, 0.0, 0.3892], ["Si", 0.1667, 0.3333, 0.3892], ["Si", 0.3333, 0.6667, 0.3892], ["Si", 0.3333, 0.1667, 0.3892], ["Si", 0.5, 0.5, 0.3892], ["Si", 0.6667, 0.8333, 0.3892], ["Si", 0.5, 1.0, 0.3892], ["Si", 0.6667, 0.3333, 0.3892], ["Si", 0.8333, 0.6667, 0.3892], ["Si", 0.8333, 0.1667, 0.3892], ["C", 0.1667, 0.6667, 0.375], ["C", 0.3333, 0.0, 0.375], ["C", 0.1667, 0.1667, 0.375], ["C", 0.3333, 0.5, 0.375], ["C", 0.5, 0.8333, 0.375], ["C", 0.5, 0.3333, 0.375], ["C", 0.6667, 0.6667, 0.375], ["C", 0.8333, 0.0, 0.375], ["C", 0.6667, 0.1667, 0.375], ["C", 0.8333, 0.5, 0.375], ["C", 0.0, 0.8333, 0.375], ["C", 0.0, 0.3333, 0.375], ["H", 0.1667, 0.6667, 0.351], ["H", 0.3333, 0.0, 0.351], ["H", 0.1667, 0.1667, 0.351], ["H", 0.3333, 0.5, 0.351], ["H", 0.5, 0.8333, 0.351], ["H", 0.5, 0.3333, 0.351], ["H", 0.6667, 0.6667, 0.351], ["H", 0.8333, 0.0, 0.351], ["H", 0.6667, 0.1667, 0.351], ["H", 0.8333, 0.5, 0.351], ["H", 0.0, 0.8333, 0.351], ["H", 0.0, 0.3333, 0.351], ["Si", 0.0029, 0.5021, 0.0005], ["Si", 0.1713, 0.834, 0.9996], ["Si", 0.9959, 0.9974, 0.9972], ["Si", 0.1614, 0.3311, 0.9977], ["Si", 0.3342, 0.6653, 0.9988], ["Si", 0.3327, 0.1663, 0.9994], ["Si", 0.5029, 0.4981, 0.9999], ["Si", 0.6664, 0.8314, 0.0003], ["Si", 0.5011, 0.0056, 0.9993], ["Si", 0.6741, 0.3342, 0.0005], ["Si", 0.8323, 0.6657, 0.0001], ["Si", 0.8284, 0.1577, 0.9992], ["C", 0.1705, 0.6678, 0.0146], ["C", 0.3337, 0.0009, 0.0147], ["C", 0.163, 0.1648, 0.0127], ["C", 0.333, 0.497, 0.013], ["C", 0.5003, 0.8344, 0.0133], ["C", 0.5028, 0.3328, 0.0142], ["C", 0.6661, 0.6657, 0.0146], ["C", 0.8323, 0.9963, 0.0142], ["C", 0.6686, 0.1655, 0.0148], ["C", 0.8362, 0.5031, 0.0149], ["C", 0.0011, 0.8334, 0.013], ["C", 0.9957, 0.3287, 0.0136], ["Si", 0.1677, 0.6671, 0.0563], ["Si", 0.3334, 0.0002, 0.0563], ["Si", 0.1655, 0.1662, 0.0554], ["Si", 0.3329, 0.4991, 0.0557], ["Si", 0.4998, 0.8336, 0.0558], ["Si", 0.5003, 0.3332, 0.0562], ["Si", 0.6664, 0.6664, 0.0566], ["Si", 0.8335, 0.9997, 0.0562], ["Si", 0.6672, 0.1663, 0.0564], ["Si", 0.8339, 0.5008, 0.0565], ["Si", 0.0005, 0.8337, 0.0557], ["Si", 0.999, 0.332, 0.0558], ["C", 0.1667, 0.5, 0.0705], ["C", 0.3333, 0.8333, 0.0705], ["C", 0.1667, 1.0, 0.0705], ["C", 0.3333, 0.3333, 0.0705], ["C", 0.5, 0.6667, 0.0705], ["C", 0.5, 0.1667, 0.0705], ["C", 0.6667, 0.5, 0.0705], ["C", 0.8333, 0.8333, 0.0705], ["C", 0.6667, 1.0, 0.0705], ["C", 0.8333, 0.3333, 0.0705], ["C", 0.0, 0.6667, 0.0705], ["C", 0.0, 0.1667, 0.0705], ["Si", 0.1667, 0.5, 0.1131], ["Si", 0.3333, 0.8333, 0.1131], ["Si", 0.1667, 1.0, 0.1131], ["Si", 0.3333, 0.3333, 0.1131], ["Si", 0.5, 0.6667, 0.1131], ["Si", 0.5, 0.1667, 0.1131], ["Si", 0.6667, 0.5, 0.1131], ["Si", 0.8333, 0.8333, 0.1131], ["Si", 0.6667, 1.0, 0.1131], ["Si", 0.8333, 0.3333, 0.1131], ["Si", 0.0, 0.6667, 0.1131], ["Si", 0.0, 0.1667, 0.1131], ["C", 0.1667, 0.6667, 0.1272], ["C", 0.3333, 0.0, 0.1272], ["C", 0.1667, 0.1667, 0.1272], ["C", 0.3333, 0.5, 0.1272], ["C", 0.5, 0.8333, 0.1272], ["C", 0.5, 0.3333, 0.1272], ["C", 0.6667, 0.6667, 0.1272], ["C", 0.8333, 0.0, 0.1272], ["C", 0.6667, 0.1667, 0.1272], ["C", 0.8333, 0.5, 0.1272], ["C", 0.0, 0.8333, 0.1272], ["C", 0.0, 0.3333, 0.1272], ["Si", 0.1667, 0.6667, 0.1696], ["Si", 0.3333, 0.0, 0.1696], ["Si", 0.1667, 0.1667, 0.1696], ["Si", 0.3333, 0.5, 0.1696], ["Si", 0.5, 0.8333, 0.1696], ["Si", 0.5, 0.3333, 0.1696], ["Si", 0.6667, 0.6667, 0.1696], ["Si", 0.8333, 0.0, 0.1696], ["Si", 0.6667, 0.1667, 0.1696], ["Si", 0.8333, 0.5, 0.1696], ["Si", 0.0, 0.8333, 0.1696], ["Si", 0.0, 0.3333, 0.1696], ["C", 1.0, 0.5, 0.1836], ["C", 0.1667, 0.8333, 0.1836], ["C", 0.0, 0.0, 0.1836], ["C", 0.1667, 0.3333, 0.1836], ["C", 0.3333, 0.6667, 0.1836], ["C", 0.3333, 0.1667, 0.1836], ["C", 0.5, 0.5, 0.1836], ["C", 0.6667, 0.8333, 0.1836], ["C", 0.5, 1.0, 0.1836], ["C", 0.6667, 0.3333, 0.1836], ["C", 0.8333, 0.6667, 0.1836], ["C", 0.8333, 0.1667, 0.1836], ["Si", 1.0, 0.5, 0.2261], ["Si", 0.1667, 0.8333, 0.2261], ["Si", 0.0, 0.0, 0.2261], ["Si", 0.1667, 0.3333, 0.2261], ["Si", 0.3333, 0.6667, 0.2261], ["Si", 0.3333, 0.1667, 0.2261], ["Si", 0.5, 0.5, 0.2261], ["Si", 0.6667, 0.8333, 0.2261], ["Si", 0.5, 1.0, 0.2261], ["Si", 0.6667, 0.3333, 0.2261], ["Si", 0.8333, 0.6667, 0.2261], ["Si", 0.8333, 0.1667, 0.2261], ["C", 0.1667, 0.6667, 0.2403], ["C", 0.3333, 0.0, 0.2403], ["C", 0.1667, 0.1667, 0.2403], ["C", 0.3333, 0.5, 0.2403], ["C", 0.5, 0.8333, 0.2403], ["C", 0.5, 0.3333, 0.2403], ["C", 0.6667, 0.6667, 0.2403], ["C", 0.8333, 0.0, 0.2403], ["C", 0.6667, 0.1667, 0.2403], ["C", 0.8333, 0.5, 0.2403], ["C", 0.0, 0.8333, 0.2403], ["C", 0.0, 0.3333, 0.2403], ["H", 0.1667, 0.6667, 0.2643], ["H", 0.3333, 0.0, 0.2643], ["H", 0.1667, 0.1667, 0.2643], ["H", 0.3333, 0.5, 0.2643], ["H", 0.5, 0.8333, 0.2643], ["H", 0.5, 0.3333, 0.2643], ["H", 0.6667, 0.6667, 0.2643], ["H", 0.8333, 0.0, 0.2643], ["H", 0.6667, 0.1667, 0.2643], ["H", 0.8333, 0.5, 0.2643], ["H", 0.0, 0.8333, 0.2643], ["H", 0.0, 0.3333, 0.2643], ["O", 0.9862, 0.9924, 0.8386], ["Y", 0.3725, 0.8495, 0.9318], ["Y", 0.6712, 0.0969, 0.8805], ["O", 0.2951, 0.0156, 0.7002], ["Y", 0.5177, 0.259, 0.9342], ["O", 0.0108, 0.5079, 0.965], ["O", 0.5185, 0.5062, 0.9628], ["Ge", 0.1253, 0.2454, 0.7803], ["O", 0.6674, 0.826, 0.6522], ["O", 0.1519, 0.67, 0.7072], ["O", 0.1185, 0.0241, 0.897], ["O", 0.0253, 0.5654, 0.7614], ["Ge", 0.9065, 0.8199, 0.8588], ["O", 0.6807, 0.5025, 0.9159], ["Y", 0.5172, 0.7178, 0.8728], ["O", 0.7127, 0.7074, 0.7117], ["O", 0.9849, 0.738, 0.8126], ["Y", 0.1294, 0.6122, 0.8734], ["O", 0.7247, 0.7521, 0.8408], ["O", 0.1608, 0.3342, 0.6522], ["O", 0.7996, 0.9878, 0.7048], ["O", 0.9729, 0.9831, 0.9607], ["Y", 0.65, 0.4908, 0.686], ["Y", 0.7796, 0.9523, 0.8081], ["O", 0.266, 0.9201, 0.8457], ["O", 0.7416, 0.2971, 0.9031], ["O", 0.6806, 0.0786, 0.7874], ["Ge", 0.4336, 0.9688, 0.8275], ["O", 0.6563, 0.3313, 0.6531], ["O", 0.3662, 0.9553, 0.7915], ["O", 0.3339, 0.6794, 0.6511], ["Ge", 0.4313, 0.3442, 0.8694], ["O", 0.5208, 0.9972, 0.7172], ["O", 0.3692, 0.3206, 0.9062], ["O", 0.1132, 0.1069, 0.7077], ["Y", 0.7951, 0.3875, 0.7439], ["O", 0.1056, 0.3936, 0.8958], ["O", 0.7624, 0.3693, 0.7972], ["O", 0.2585, 0.1932, 0.773], ["O", 0.5395, 0.8995, 0.8428], ["Ge", 0.1617, 0.5484, 0.7383], ["O", 0.7869, 0.6051, 0.7689], ["O", 0.9631, 0.5745, 0.9099], ["O", 0.4371, 0.4375, 0.7147], ["O", 0.8836, 0.108, 0.9054], ["O", 0.9744, 0.0665, 0.7787], ["Ge", 0.7275, 0.2119, 0.8147], ["Ge", 0.7879, 0.9679, 0.9346], ["O", 0.5027, 0.5034, 0.6518], ["Ge", 0.9967, 0.656, 0.6813], ["O", 0.6931, 0.3344, 0.965], ["Ge", 0.794, 0.4772, 0.8906], ["Y", 0.1626, 0.9904, 0.8043], ["O", 0.0769, 0.8718, 0.761], ["O", 0.0102, 0.0083, 0.6529], ["O", 0.6722, 0.8235, 0.9631], ["Y", 0.0199, 0.822, 0.9305], ["Y", 0.924, 0.9052, 0.7307], ["O", 0.8069, 0.8171, 0.9168], ["Y", 0.9889, 0.2141, 0.6887], ["Ge", 0.151, 0.0001, 0.6762], ["O", 0.6588, 0.8258, 0.7693], ["Y", 0.3509, 0.8486, 0.6858], ["O", 0.1657, 0.838, 0.6526], ["Ge", 0.6715, 0.6448, 0.9376], ["Ge", 0.6655, 0.8219, 0.6909], ["O", 0.5021, 0.0202, 0.9634], ["Y", 0.3326, 0.5098, 0.6792], ["Y", 0.3512, 0.2067, 0.726], ["O", 0.1502, 0.3389, 0.9614], ["O", 0.3019, 0.151, 0.653], ["O", 0.8581, 0.5399, 0.7063], ["O", 0.1544, 0.4243, 0.7112], ["O", 0.8278, 0.174, 0.6528], ["O", 0.1945, 0.8319, 0.8997], ["O", 0.4855, 0.7345, 0.7042], ["O", 0.8192, 0.1318, 0.9618], ["O", 0.8401, 0.6539, 0.6536], ["Y", 0.9398, 0.3425, 0.9331], ["O", 0.8788, 0.5167, 0.8547], ["O", 0.1195, 0.394, 0.7685], ["Y", 0.7406, 0.5447, 0.8203], ["O", 0.3391, 0.1739, 0.9637], ["O", 0.6116, 0.413, 0.8602], ["O", 0.1805, 0.8368, 0.9631], ["O", 0.2672, 0.6117, 0.8332], ["Y", 0.5211, 0.6103, 0.7498], ["Y", 0.3114, 0.4867, 0.9283], ["O", 0.5058, 0.0011, 0.652], ["O", 0.3267, 0.6741, 0.8982], ["O", 0.8229, 0.6705, 0.9631], ["O", 0.3918, 0.4782, 0.8562], ["O", 0.591, 0.2998, 0.7187], ["O", 0.8294, 0.1668, 0.8397], ["O", 0.4501, 0.5135, 0.7957], ["O", 0.0149, 0.8283, 0.6957], ["O", 0.4423, 0.0761, 0.8982], ["O", 0.3353, 0.6649, 0.754], ["Ge", 0.978, 0.6935, 0.7737], ["O", 0.8447, 0.2609, 0.7162], ["Y", 0.6574, 0.1694, 0.6858], ["Y", 0.0735, 0.1869, 0.8738], ["Y", 0.5034, 0.9058, 0.7582], ["O", 0.534, 0.6286, 0.9134], ["O", 0.3002, 0.1722, 0.8545], ["O", 0.1623, 0.3, 0.8201], ["O", 0.3396, 0.6665, 0.9623], ["Ge", 0.3109, 0.4856, 0.8203], ["Ge", 0.2661, 0.0098, 0.8817], ["O", 0.0072, 0.5288, 0.6543], ["O", 0.5648, 0.1529, 0.837], ["O", 0.6139, 0.9219, 0.912]]}, "structure_after_r2scan": {"lattice_angstrom": [[9.228, 5.328, 0.0], [-9.228, 5.328, 0.0], [0.0, 0.0, 44.539]], "sites_fractional": [["Si", 0.0009, 0.5073, 0.6175], ["Si", 0.1674, 0.8351, 0.6152], ["Si", 0.0012, 0.002, 0.6161], ["Si", 0.1646, 0.334, 0.616], ["Si", 0.3335, 0.6704, 0.6149], ["Si", 0.3274, 0.1653, 0.6167], ["Si", 0.5002, 0.5013, 0.6155], ["Si", 0.6675, 0.8335, 0.6155], ["Si", 0.5016, 0.0018, 0.6155], ["Si", 0.6645, 0.3338, 0.6163], ["Si", 0.835, 0.6658, 0.617], ["Si", 0.8325, 0.1699, 0.6165], ["C", 0.1659, 0.6685, 0.601], ["C", 0.3331, 0.0011, 0.6015], ["C", 0.164, 0.1677, 0.6009], ["C", 0.3322, 0.5008, 0.6015], ["C", 0.5014, 0.8345, 0.601], ["C", 0.4961, 0.3316, 0.602], ["C", 0.6681, 0.6667, 0.6017], ["C", 0.8334, 0.0016, 0.6022], ["C", 0.6661, 0.1681, 0.6013], ["C", 0.8317, 0.499, 0.6016], ["C", 0.9991, 0.8335, 0.6018], ["C", 0.9986, 0.3372, 0.6023], ["Si", 0.1665, 0.6671, 0.559], ["Si", 0.3337, 0.0007, 0.5592], ["Si", 0.1667, 0.1673, 0.559], ["Si", 0.3334, 0.5002, 0.5592], ["Si", 0.5007, 0.834, 0.559], ["Si", 0.4993, 0.3329, 0.5594], ["Si", 0.6676, 0.667, 0.5593], ["Si", 0.8339, 0.0008, 0.5595], ["Si", 0.6671, 0.1675, 0.5592], ["Si", 0.8336, 0.5001, 0.5594], ["Si", 0.9999, 0.8335, 0.5593], ["Si", 0.0, 0.3348, 0.5596], ["C", 0.1667, 0.5, 0.5447], ["C", 0.3333, 0.8333, 0.5447], ["C", 0.1667, 1.0, 0.5447], ["C", 0.3333, 0.3333, 0.5447], ["C", 0.5, 0.6667, 0.5447], ["C", 0.5, 0.1667, 0.5447], ["C", 0.6667, 0.5, 0.5447], ["C", 0.8333, 0.8333, 0.5447], ["C", 0.6667, 1.0, 0.5447], ["C", 0.8333, 0.3333, 0.5447], ["C", 0.0, 0.6667, 0.5447], ["C", 0.0, 0.1667, 0.5447], ["Si", 0.1667, 0.5, 0.5022], ["Si", 0.3333, 0.8333, 0.5022], ["Si", 0.1667, 1.0, 0.5022], ["Si", 0.3333, 0.3333, 0.5022], ["Si", 0.5, 0.6667, 0.5022], ["Si", 0.5, 0.1667, 0.5022], ["Si", 0.6667, 0.5, 0.5022], ["Si", 0.8333, 0.8333, 0.5022], ["Si", 0.6667, 1.0, 0.5022], ["Si", 0.8333, 0.3333, 0.5022], ["Si", 0.0, 0.6667, 0.5022], ["Si", 0.0, 0.1667, 0.5022], ["C", 0.1667, 0.6667, 0.4881], ["C", 0.3333, 0.0, 0.4881], ["C", 0.1667, 0.1667, 0.4881], ["C", 0.3333, 0.5, 0.4881], ["C", 0.5, 0.8333, 0.4881], ["C", 0.5, 0.3333, 0.4881], ["C", 0.6667, 0.6667, 0.4881], ["C", 0.8333, 0.0, 0.4881], ["C", 0.6667, 0.1667, 0.4881], ["C", 0.8333, 0.5, 0.4881], ["C", 0.0, 0.8333, 0.4881], ["C", 0.0, 0.3333, 0.4881], ["Si", 0.1667, 0.6667, 0.4457], ["Si", 0.3333, 0.0, 0.4457], ["Si", 0.1667, 0.1667, 0.4457], ["Si", 0.3333, 0.5, 0.4457], ["Si", 0.5, 0.8333, 0.4457], ["Si", 0.5, 0.3333, 0.4457], ["Si", 0.6667, 0.6667, 0.4457], ["Si", 0.8333, 0.0, 0.4457], ["Si", 0.6667, 0.1667, 0.4457], ["Si", 0.8333, 0.5, 0.4457], ["Si", 0.0, 0.8333, 0.4457], ["Si", 0.0, 0.3333, 0.4457], ["C", 1.0, 0.5, 0.4317], ["C", 0.1667, 0.8333, 0.4317], ["C", 0.0, 0.0, 0.4317], ["C", 0.1667, 0.3333, 0.4317], ["C", 0.3333, 0.6667, 0.4317], ["C", 0.3333, 0.1667, 0.4317], ["C", 0.5, 0.5, 0.4317], ["C", 0.6667, 0.8333, 0.4317], ["C", 0.5, 1.0, 0.4317], ["C", 0.6667, 0.3333, 0.4317], ["C", 0.8333, 0.6667, 0.4317], ["C", 0.8333, 0.1667, 0.4317], ["Si", 1.0, 0.5, 0.3892], ["Si", 0.1667, 0.8333, 0.3892], ["Si", 0.0, 0.0, 0.3892], ["Si", 0.1667, 0.3333, 0.3892], ["Si", 0.3333, 0.6667, 0.3892], ["Si", 0.3333, 0.1667, 0.3892], ["Si", 0.5, 0.5, 0.3892], ["Si", 0.6667, 0.8333, 0.3892], ["Si", 0.5, 1.0, 0.3892], ["Si", 0.6667, 0.3333, 0.3892], ["Si", 0.8333, 0.6667, 0.3892], ["Si", 0.8333, 0.1667, 0.3892], ["C", 0.1667, 0.6667, 0.375], ["C", 0.3333, 0.0, 0.375], ["C", 0.1667, 0.1667, 0.375], ["C", 0.3333, 0.5, 0.375], ["C", 0.5, 0.8333, 0.375], ["C", 0.5, 0.3333, 0.375], ["C", 0.6667, 0.6667, 0.375], ["C", 0.8333, 0.0, 0.375], ["C", 0.6667, 0.1667, 0.375], ["C", 0.8333, 0.5, 0.375], ["C", 0.0, 0.8333, 0.375], ["C", 0.0, 0.3333, 0.375], ["H", 0.1667, 0.6667, 0.351], ["H", 0.3333, 0.0, 0.351], ["H", 0.1667, 0.1667, 0.351], ["H", 0.3333, 0.5, 0.351], ["H", 0.5, 0.8333, 0.351], ["H", 0.5, 0.3333, 0.351], ["H", 0.6667, 0.6667, 0.351], ["H", 0.8333, 0.0, 0.351], ["H", 0.6667, 0.1667, 0.351], ["H", 0.8333, 0.5, 0.351], ["H", 0.0, 0.8333, 0.351], ["H", 0.0, 0.3333, 0.351], ["Si", 0.0028, 0.5019, 1.0], ["Si", 0.1715, 0.834, 0.9991], ["Si", 0.9959, 0.9975, 0.9968], ["Si", 0.1631, 0.3324, 0.9973], ["Si", 0.3347, 0.6655, 0.9984], ["Si", 0.3337, 0.1673, 0.9988], ["Si", 0.5037, 0.4986, 0.9995], ["Si", 0.6667, 0.8313, 1.0], ["Si", 0.5017, 0.0056, 0.999], ["Si", 0.6736, 0.3339, 0.0003], ["Si", 0.8326, 0.6652, 0.9998], ["Si", 0.8292, 0.1581, 0.9989], ["C", 0.1696, 0.6665, 0.0142], ["C", 0.3328, 0.0001, 0.0143], ["C", 0.1625, 0.1641, 0.0123], ["C", 0.333, 0.4966, 0.0127], ["C", 0.4998, 0.8336, 0.0131], ["C", 0.5016, 0.3321, 0.014], ["C", 0.666, 0.665, 0.0143], ["C", 0.832, 0.9958, 0.0141], ["C", 0.6681, 0.1647, 0.0146], ["C", 0.8353, 0.5017, 0.0147], ["C", 0.0008, 0.8326, 0.0126], ["C", 0.9958, 0.3281, 0.0135], ["Si", 0.1679, 0.6674, 0.0561], ["Si", 0.3338, 0.0005, 0.0562], ["Si", 0.1659, 0.1664, 0.0553], ["Si", 0.3334, 0.4995, 0.0556], ["Si", 0.5002, 0.834, 0.0558], ["Si", 0.5007, 0.3335, 0.0561], ["Si", 0.6668, 0.6666, 0.0564], ["Si", 0.8338, 0.9999, 0.0562], ["Si", 0.6675, 0.1666, 0.0564], ["Si", 0.8343, 0.5009, 0.0565], ["Si", 0.0008, 0.834, 0.0555], ["Si", 0.9993, 0.3324, 0.0558], ["C", 0.1667, 0.5, 0.0705], ["C", 0.3333, 0.8333, 0.0705], ["C", 0.1667, 1.0, 0.0705], ["C", 0.3333, 0.3333, 0.0705], ["C", 0.5, 0.6667, 0.0705], ["C", 0.5, 0.1667, 0.0705], ["C", 0.6667, 0.5, 0.0705], ["C", 0.8333, 0.8333, 0.0705], ["C", 0.6667, 1.0, 0.0705], ["C", 0.8333, 0.3333, 0.0705], ["C", 0.0, 0.6667, 0.0705], ["C", 0.0, 0.1667, 0.0705], ["Si", 0.1667, 0.5, 0.1131], ["Si", 0.3333, 0.8333, 0.1131], ["Si", 0.1667, 1.0, 0.1131], ["Si", 0.3333, 0.3333, 0.1131], ["Si", 0.5, 0.6667, 0.1131], ["Si", 0.5, 0.1667, 0.1131], ["Si", 0.6667, 0.5, 0.1131], ["Si", 0.8333, 0.8333, 0.1131], ["Si", 0.6667, 1.0, 0.1131], ["Si", 0.8333, 0.3333, 0.1131], ["Si", 0.0, 0.6667, 0.1131], ["Si", 0.0, 0.1667, 0.1131], ["C", 0.1667, 0.6667, 0.1272], ["C", 0.3333, 0.0, 0.1272], ["C", 0.1667, 0.1667, 0.1272], ["C", 0.3333, 0.5, 0.1272], ["C", 0.5, 0.8333, 0.1272], ["C", 0.5, 0.3333, 0.1272], ["C", 0.6667, 0.6667, 0.1272], ["C", 0.8333, 0.0, 0.1272], ["C", 0.6667, 0.1667, 0.1272], ["C", 0.8333, 0.5, 0.1272], ["C", 0.0, 0.8333, 0.1272], ["C", 0.0, 0.3333, 0.1272], ["Si", 0.1667, 0.6667, 0.1696], ["Si", 0.3333, 0.0, 0.1696], ["Si", 0.1667, 0.1667, 0.1696], ["Si", 0.3333, 0.5, 0.1696], ["Si", 0.5, 0.8333, 0.1696], ["Si", 0.5, 0.3333, 0.1696], ["Si", 0.6667, 0.6667, 0.1696], ["Si", 0.8333, 0.0, 0.1696], ["Si", 0.6667, 0.1667, 0.1696], ["Si", 0.8333, 0.5, 0.1696], ["Si", 0.0, 0.8333, 0.1696], ["Si", 0.0, 0.3333, 0.1696], ["C", 1.0, 0.5, 0.1836], ["C", 0.1667, 0.8333, 0.1836], ["C", 0.0, 0.0, 0.1836], ["C", 0.1667, 0.3333, 0.1836], ["C", 0.3333, 0.6667, 0.1836], ["C", 0.3333, 0.1667, 0.1836], ["C", 0.5, 0.5, 0.1836], ["C", 0.6667, 0.8333, 0.1836], ["C", 0.5, 1.0, 0.1836], ["C", 0.6667, 0.3333, 0.1836], ["C", 0.8333, 0.6667, 0.1836], ["C", 0.8333, 0.1667, 0.1836], ["Si", 1.0, 0.5, 0.2261], ["Si", 0.1667, 0.8333, 0.2261], ["Si", 0.0, 0.0, 0.2261], ["Si", 0.1667, 0.3333, 0.2261], ["Si", 0.3333, 0.6667, 0.2261], ["Si", 0.3333, 0.1667, 0.2261], ["Si", 0.5, 0.5, 0.2261], ["Si", 0.6667, 0.8333, 0.2261], ["Si", 0.5, 1.0, 0.2261], ["Si", 0.6667, 0.3333, 0.2261], ["Si", 0.8333, 0.6667, 0.2261], ["Si", 0.8333, 0.1667, 0.2261], ["C", 0.1667, 0.6667, 0.2403], ["C", 0.3333, 0.0, 0.2403], ["C", 0.1667, 0.1667, 0.2403], ["C", 0.3333, 0.5, 0.2403], ["C", 0.5, 0.8333, 0.2403], ["C", 0.5, 0.3333, 0.2403], ["C", 0.6667, 0.6667, 0.2403], ["C", 0.8333, 0.0, 0.2403], ["C", 0.6667, 0.1667, 0.2403], ["C", 0.8333, 0.5, 0.2403], ["C", 0.0, 0.8333, 0.2403], ["C", 0.0, 0.3333, 0.2403], ["H", 0.1667, 0.6667, 0.2643], ["H", 0.3333, 0.0, 0.2643], ["H", 0.1667, 0.1667, 0.2643], ["H", 0.3333, 0.5, 0.2643], ["H", 0.5, 0.8333, 0.2643], ["H", 0.5, 0.3333, 0.2643], ["H", 0.6667, 0.6667, 0.2643], ["H", 0.8333, 0.0, 0.2643], ["H", 0.6667, 0.1667, 0.2643], ["H", 0.8333, 0.5, 0.2643], ["H", 0.0, 0.8333, 0.2643], ["H", 0.0, 0.3333, 0.2643], ["O", 0.9912, 0.9899, 0.8381], ["Y", 0.3786, 0.8474, 0.9313], ["Y", 0.6777, 0.094, 0.8807], ["O", 0.2982, 0.0158, 0.6999], ["Y", 0.517, 0.256, 0.9337], ["O", 0.0077, 0.5045, 0.9645], ["O", 0.5191, 0.5053, 0.9623], ["Ge", 0.1321, 0.2409, 0.7816], ["O", 0.6691, 0.8269, 0.6519], ["O", 0.1537, 0.6688, 0.7066], ["O", 0.1225, 0.0192, 0.8964], ["O", 0.0295, 0.5599, 0.7615], ["Ge", 0.9097, 0.8193, 0.8595], ["O", 0.6824, 0.4994, 0.9154], ["Y", 0.5169, 0.7096, 0.8712], ["O", 0.7143, 0.7049, 0.7115], ["O", 0.9919, 0.7331, 0.813], ["Y", 0.133, 0.611, 0.8725], ["O", 0.7303, 0.7512, 0.8408], ["O", 0.1604, 0.3347, 0.6525], ["O", 0.8026, 0.9853, 0.7044], ["O", 0.9714, 0.9826, 0.9601], ["Y", 0.6494, 0.4894, 0.6862], ["Y", 0.7856, 0.9521, 0.8082], ["O", 0.2734, 0.9133, 0.8458], ["O", 0.7472, 0.2951, 0.9029], ["O", 0.6902, 0.0818, 0.7875], ["Ge", 0.4411, 0.9652, 0.8275], ["O", 0.6566, 0.3318, 0.6528], ["O", 0.3746, 0.955, 0.7914], ["O", 0.3328, 0.6764, 0.6511], ["Ge", 0.4308, 0.3399, 0.868], ["O", 0.5245, 0.9968, 0.7167], ["O", 0.3665, 0.3163, 0.9048], ["O", 0.1148, 0.105, 0.7077], ["Y", 0.795, 0.385, 0.744], ["O", 0.1088, 0.3925, 0.8953], ["O", 0.7644, 0.3674, 0.7971], ["O", 0.2606, 0.1833, 0.7738], ["O", 0.5495, 0.8965, 0.8415], ["Ge", 0.1696, 0.5573, 0.7383], ["O", 0.7929, 0.6022, 0.7686], ["O", 0.967, 0.5749, 0.9092], ["O", 0.4379, 0.4359, 0.7148], ["O", 0.8902, 0.1064, 0.9056], ["O", 0.9743, 0.0716, 0.7766], ["Ge", 0.7336, 0.2126, 0.8153], ["Ge", 0.7949, 0.9659, 0.9349], ["O", 0.501, 0.5035, 0.652], ["Ge", 0.9971, 0.6551, 0.6814], ["O", 0.689, 0.3335, 0.9648], ["Ge", 0.7972, 0.474, 0.8905], ["Y", 0.1712, 0.9849, 0.8053], ["O", 0.0789, 0.8676, 0.7614], ["O", 0.0108, 0.0065, 0.6529], ["O", 0.6733, 0.8226, 0.9628], ["Y", 0.0216, 0.815, 0.9295], ["Y", 0.9236, 0.9025, 0.7319], ["O", 0.8096, 0.8137, 0.9166], ["Y", 0.9884, 0.2112, 0.6892], ["Ge", 0.1516, 0.9991, 0.6766], ["O", 0.6701, 0.8279, 0.7682], ["Y", 0.3539, 0.8486, 0.6857], ["O", 0.1664, 0.8375, 0.6526], ["Ge", 0.6731, 0.6415, 0.937], ["Ge", 0.669, 0.8197, 0.6906], ["O", 0.502, 0.0193, 0.963], ["Y", 0.3311, 0.5086, 0.6801], ["Y", 0.353, 0.2046, 0.7267], ["O", 0.1513, 0.3389, 0.961], ["O", 0.3015, 0.1497, 0.6529], ["O", 0.8583, 0.536, 0.7059], ["O", 0.153, 0.4221, 0.7134], ["O", 0.8293, 0.1738, 0.6529], ["O", 0.1993, 0.8284, 0.8996], ["O", 0.4885, 0.733, 0.703], ["O", 0.8212, 0.1326, 0.9617], ["O", 0.8387, 0.653, 0.6535], ["Y", 0.9451, 0.339, 0.9327], ["O", 0.8787, 0.5122, 0.8544], ["O", 0.1699, 0.4135, 0.7719], ["Y", 0.7413, 0.5427, 0.8203], ["O", 0.3378, 0.1733, 0.9631], ["O", 0.6112, 0.4088, 0.8594], ["O", 0.1813, 0.8354, 0.9626], ["O", 0.27, 0.6095, 0.8322], ["Y", 0.5205, 0.6098, 0.75], ["Y", 0.3147, 0.4858, 0.9277], ["O", 0.5056, 0.0012, 0.6518], ["O", 0.3302, 0.6714, 0.8973], ["O", 0.8232, 0.6677, 0.9627], ["O", 0.3899, 0.4723, 0.8549], ["O", 0.592, 0.298, 0.7186], ["O", 0.8364, 0.1674, 0.8398], ["O", 0.4613, 0.5179, 0.7962], ["O", 0.0153, 0.8264, 0.6958], ["O", 0.4469, 0.0734, 0.8981], ["O", 0.3438, 0.6781, 0.7526], ["Ge", 0.9826, 0.6896, 0.7743], ["O", 0.8441, 0.2581, 0.7161], ["Y", 0.6582, 0.1703, 0.6855], ["Y", 0.0831, 0.1873, 0.8738], ["Y", 0.517, 0.9137, 0.7581], ["O", 0.5364, 0.626, 0.9126], ["O", 0.3046, 0.1645, 0.8536], ["O", 0.1665, 0.2912, 0.8213], ["O", 0.3407, 0.665, 0.9619], ["Ge", 0.3094, 0.4817, 0.818], ["Ge", 0.2712, 0.0058, 0.8815], ["O", 0.0073, 0.5293, 0.6541], ["O", 0.5698, 0.149, 0.8372], ["O", 0.6193, 0.9207, 0.9119]]}, "definitions": "The barrier for holes is the channel's valence edge less the insulator's, and that for electrons is the insulator's conduction edge less the channel's. By our own rule, the glass's valence edge passes over one filled level for every 20 anions, which in oxides usually puts it 0.2 to 0.7 eV under the highest, and with nitrogen can put it further. Its conduction edge passes over up to as many empty levels that are spread over fewer than ten atoms.", "notes_on_the_results": {"why_null": "Most of this design's stacks have no gap, so charge can cross their interfaces and pin the line-up. The mean barriers are left null, as are those of each stack with no gap."}, "run_times": ["r²SCAN and HSE06 on the channel's crystal (8 atoms): 8 s on 16 vCPUs (Intel Xeon).", "melt, quench and vibrations of the glass with PET-MAD, 6 runs (108 atoms): 858 to 2,234 s each on 4 vCPUs (AMD EPYC, Intel Xeon).", "r²SCAN relaxation of the glass in the DFT code, 6 runs (108 atoms): 226 to 385 s each on 16 vCPUs (AMD EPYC, Intel Xeon).", "levels of the glass in the DFT code, once with HSE06 and twice with dielectric-dependent PBE0, 6 runs (108 atoms): 315 to 548 s each on 16 vCPUs (AMD EPYC).", "melt and quench of the insulator on the channel with PET-MAD, 10 runs (280 atoms): 700 to 2,148 s each on 16 vCPUs (AMD EPYC, Intel Xeon).", "r²SCAN relaxation of the stack in the DFT code, 10 runs (376 atoms): 176 to 709 s each on 16 vCPUs (AMD EPYC, Intel Xeon)."]}